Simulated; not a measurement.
{"formula": "ZnCr2(PO4)2", "space_group": "C2/c", "property": "refractive index and optical absorption", "method": {"name": "r²SCAN+U by independent particles, moved to HSE06's gap, without excitons, local fields, phonons or spin–orbit coupling", "program": "dft", "known_error": "We have no test on magnets, and in our tests on 54 other crystals with direct gaps over 1.2 eV, it missed the refractive index measured below the gap by 3% on average."}, "notes": ["In a magnet one shift for all transitions is crude, and those within an ion's own shell, which colour many such crystals, are missing.", "The onsets share the error of HSE06's gap. In our tests on 44 magnetic insulators of 3d metals, HSE06 missed the measured gap, mostly an edge of absorption, by 0.7 eV on average, and was usually too wide.", "The remaining notes are on the crystal's structure and ground state.", "In our tests on oxides, the gap in r²SCAN with a U missed measured ones by 0.5 eV on average, and was about as often too wide as too narrow.", "r²SCAN+U can choose the wrong magnetic order, or give one to a crystal that really has none."], "caution": "Some of these results are doubtful; see the notes after them.", "structure": {"cell": {"a": 18.363, "b": 5.079, "c": 15.96, "beta": 121.75}, "sites": [["Zn", "8f", 0.1159, 0.1771, 0.132], ["Cr", "4c", 0.25, 0.25, 0], ["Cr", "4e", 0, 0.2427, 0.25], ["Cr", "8f", 0.1073, 0.254, 0.4737], ["P", "8f", 0.0098, 0.2813, 0.6], ["P", "8f", 0.2083, 0.237, 0.3583], ["O", "8f", 0.0148, 0.4185, 0.1271], ["O", "8f", 0.0194, 0.0964, 0.6783], ["O", "8f", 0.0789, 0.2591, 0.9961], ["O", "8f", 0.0841, 0.2113, 0.5836], ["O", "8f", 0.1239, 0.2851, 0.3582], ["O", "8f", 0.1949, 0.3019, 0.2587], ["O", "8f", 0.2242, 0.0726, 0.5606], ["O", "8f", 0.2592, 0.4578, 0.1094]], "relaxed_in": "r²SCAN+U (U = 1 eV on Cr)", "starting_structure": "a calculated one from the Materials Project"}, "values": {"refractive_index_at_long_wavelengths": 1.71, "electronic_permittivity": 2.92, "refractive_index_at_589_nm": 1.73, "refractive_index_at_589_nm_by_polarisation": {"at 15° from a": 1.72, "along b": 1.73, "at 17° from c": 1.74}, "birefringence_at_long_wavelengths": 0.022, "birefringence_at_589_nm": 0.022, "abbe_number": 51, "onset_of_direct_absorption_at_1_per_μm_eV": 4.84, "onset_above_band_gap_eV": 1.43, "onset_of_direct_absorption_at_10_per_μm_eV": 6.56, "direct_absorption_at_589_nm_per_μm": 0, "efficiency_of_an_ideal_solar_cell_0.5_μm_thick_by_direct_absorption_percent": 0.1}, "ground_state": {"method": "r²SCAN+U", "program": "dft", "energy_above_hull_meV_per_atom": 96, "magnetic_order": "ferrimagnetic"}, "notes_on_the_results": {"notes": ["Every transition is moved up by 1.53 eV, which makes the least direct gap 3.54 eV, as in HSE06. The band gap in HSE06 is 3.41 eV, and without phonons nothing is absorbed between the two.", "The transition across r²SCAN+U's least direct gap, at Γ, is forbidden or nearly so: its Kane energy 2|p|²/m is under 0.01 eV. No transition at that point up to 3.0 eV higher has a mean Kane energy of 1 eV.", "Direct absorption that is under 1 per μm, but can still matter in a thick piece, begins at the least direct gap of 3.54 eV.", "Some polarisation reaches 1 per μm at 3.59 eV, but from 3.62 to 4.37 eV none does, and only at 5.07 eV do they all. The first polarisation lies at 4° from c and the last at 16° from c, 20° apart. In between, the strongest absorption falls back to 0.00 per μm, at 3.77 eV.", "Up to 11 eV, the mean ε₂, smoothed by 0.1 eV, has peaks of 0.37 at 5.5 eV, 1.2 at 7.0 eV and 2.7 at 9.0 eV.", "A weaker band lies below the main absorption, and the onset at 1 per μm may be either's."]}, "run_times": {"this_property": ["HSE06 single point with band energies (52 atoms, 24 k-points, bands at 6 k-points, spin-polarised): 3.1 min on 32 vCPUs (Intel Xeon).", "r²SCAN+U single point with independent-particle optics (52 atoms, 80 k-points, 20-point k-mesh for the optics, 378 bands, k·p interpolation between the k-points, spin-polarised): 3.9 min on 16 vCPUs (Intel Xeon).", "r²SCAN+U single point with independent-particle optics (52 atoms, 80 k-points, 1 k-point for the optics, 111 empty bands, spin-polarised): 2.7 min on 16 vCPUs (Intel Xeon).", "Together these used 3.4 vCPU-hours."]}}